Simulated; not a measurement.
{"formula": "TbBr", "space_group": "R-3m", "property": "magnetic ground state among collinear orders", "method": {"name": "r²SCAN+rVV10", "program": "our DFT code", "known_error": "On insulators without a U in our tests, it told rightly whether a magnet has a net moment or is an antiferromagnet in 124 of 135, missed measured ordered moments by 0.4 μB on average, and gave an order to 9 of 22 that really have none. Its competing phases and elements may have used any of our builds. Put on one zero, their energies agreed within 0.13 meV per atom in nine of ten, but about one magnetic run in fifty ended in another state."}, "notes": ["The moments are spins alone, and a site's is that within a sphere whose radius is about 0.4 of its atom's shortest bond.", "Tb is calculated as trivalent, with its 4f electrons held in the core, so their moment and levels are left out. Its PAW file is pslibrary's, regenerated with an added f projector that was set by agreement with VASP."], "caution": "Some of these results are doubtful; see the notes after them.", "values": {"magnetic_order_without_4f_moments": "antiferromagnetic", "kind_of_order_is_decided_in_this_method": true, "net_moment_without_4f_moments_μB_per_formula_unit": 0.0, "site_moments_without_4f_moments_μB": {"Tb": [0.13, -0.13], "Br": [0.01, -0.01]}, "list_of_orders": [{"order": "the ground state's order (spins opposed in all of the Tb–Tb pairs at 3.52 Å and none at 6.98 Å)", "energy_meV_per_magnetic_atom": -12.7}, {"order": "spins opposed in all of the Tb–Tb pairs at 3.52 Å and all at 6.98 Å", "energy_meV_per_magnetic_atom": -11.4}, {"order": "parallel spins", "energy_meV_per_magnetic_atom": 0}]}, "structure": {"cell": {"a": 3.776, "c": 29.368}, "sites": [["Tb", "6c", 0, 0, 0.1196], ["Br", "6c", 0, 0, 0.3876]], "relaxed_in": "r²SCAN+rVV10", "starting_structure": "a calculated one from the Materials Project"}, "ground_state": {"method": "r²SCAN+rVV10", "program": "our DFT code", "energy_above_hull_meV_per_atom": 14}, "notes_on_the_results": {"notes": ["By their coarse meshes of k-points, the list's energies can be several meV off.", "Its only moments lie outside the 4f shells of Tb. The real crystal's order would be set by the 4f moments, which are left out.", "An estimate puts this formula's other structure higher. It rests on a stored DFT result in our DFT code's r²SCAN, shifted by a fit to the scale of our DFT code's r²SCAN+rVV10. Only the shift depends on a structure that a learned potential relaxed.", "Spins are opposed in all of the Tb–Tb pairs at 3.52 Å and in none at 3.78 Å. Each spin is spread over several atoms or lies between them. The spin density's absolute value adds up to 0.68 μB per formula unit, and the moments within atomic spheres, without their signs, to 0.14. The state that counts as parallel spins has a net moment of 0.84 μB per formula unit.", "This is the lowest state found from 16 collinear starts. The list's distances and energies, per Tb, are from rougher runs with fewer k-points, on the structure relaxed from parallel spins. With the two compared states relaxed and with the full k-points, this state lies 14.1 meV per Tb below parallel spins. The list leaves out the starts that lost their opposed spins, or that were compared only on other k-points, and some higher states. In the list, the state at 0 is a metal.", "Its lanthanide's own metal may have a lower magnetic order or stacking than we have counted, which could raise the energy above the hull slightly."]}}